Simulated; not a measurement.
{"formula": "Ba4CaCu2O6(CO3)", "space_group": "Amm2", "property": "vacancy", "of": {"defect": "C vacancy", "charge": 0}, "method": {"name": "r²SCAN supercell, relaxed in a fixed cell", "program": "dft", "known_error": "In 25 pure metals the vacancy's energy was 0.3 eV from the measured one on average and up to 1.1 eV off, and five vacancies other than O's in compounds with a gap were 0.2 to 1.1 eV too low; no alloy or metallic compound was checked, and of magnetic compounds only two oxides, whose O vacancies were 0.3 and 0.9 eV too high."}, "notes": ["It is in a supercell of 68 atoms that repeats every 11.5 Å.", "In the compound the chemical potential of C is at most its element's, and wherever it is lower, the vacancy costs less by as much.", "Only the neutral defect was calculated, though in a crystal with a gap a charged one may cost less."], "caution": "Some of these results are doubtful; see the notes after them.", "structure": {"cell": {"a": 8.188, "b": 8.032, "c": 8.271}, "sites": [["Ba", "8f", 0.2333, 0.2479, 0], ["Ca", "2a", 0, 0, 0.254], ["Cu", "2a", 0, 0, 0.7512], ["Cu", "2b", 0.5, 0, 0.2672], ["C", "2b", 0.5, 0, 0.7776], ["O", "2a", 0, 0, 0.5295], ["O", "2a", 0, 0, 0.9748], ["O", "2b", 0.5, 0, 0.9342], ["O", "4c", 0.2812, 0, 0.2641], ["O", "4c", 0.3624, 0, 0.702], ["O", "4d", 0, 0.2253, 0.7513]], "relaxed_in": "r²SCAN", "starting_structure": "a calculated one from the Materials Project"}, "values": {"formation_energy_with_its_atom_put_in_its_element_eV": 6.26, "the_same_with_no_atom_moved_eV": 8.76, "element_as": "graphite (space group P6_3/mmc)", "change_of_net_moment_muB": 2.0}, "ground_state": {"method": "r²SCAN", "program": "dft", "energy_above_hull_meV_per_atom": 0, "magnetic_order": "none"}, "notes_on_the_results": {"notes": ["Those differ slightly, which adds to the error of any difference between the runs, and can by itself fail a check.", "In the unrelaxed cell, electrons or holes crowd the bands, for which our own rough estimate has taken 0.29 eV off. Without such corrections, relaxing gains 2.79 eV.", "Relaxing moves the nearest atoms: 3 O by between 0.16 Å inwards and 0.63 Å outwards. The distances that shorten by 0.4 Å or more, to under 3.6 Å, are 1 Cu–O from 2.75 to 1.88 Å, 1 O–O from 2.25 to 1.34 Å and 2 O–O from 3.26 to 2.85 Å.", "The crystal's gap in r²SCAN is 0.57 eV, and the vacancy leaves 1.0 empty states in it, about 0.4 eV above the valence band.", "A learned potential (PET-OMat) gave DFT its first guess. It also pushed the atoms around this vacancy to look for other minima, and the lowest that it reached in that way led DFT to a higher form. DFT also started from the undistorted crystal, and that gave the form that counts. Four further starting structures for DFT had a new bond between two of the vacancy's anions, or one anion moved into the empty site. Those gave no clearly lower form. Also relaxed: the same site from a pushed guess, 0.10 eV higher (its largest move is O's 0.65 Å and its shortest new contact is O–O at 1.46 Å); the same site from a starting structure with bonded anions, 0.26 eV higher (its largest move is O's 1.14 Å and its shortest new contact is O–O at 1.46 Å).", "The remaining notes are on the crystal's structure and ground state.", "At its size, the gap in r²SCAN is typically 20 to 40% too narrow, by our tests, and can be under half the real one."]}, "run_times": {"this_property": ["The learned potential PET-OMat, relaxations of a supercell with a vacancy (67 atoms, 1 defect position): 96 s on 16 vCPUs (Intel Xeon).", "r²SCAN relaxation in a fixed cell, 9 runs (2×2×2 k-mesh): from 14 s (67 atoms, 6 steps) to 1.8 min (67 atoms, spin-polarised, 9 steps) on 16 vCPUs, summing to 8.7 min.", "r²SCAN single point, 15 runs (67 atoms): from 16 s (2×2×2 k-mesh, spin-polarised) to 3.0 min (4×4×4 k-mesh, spin-polarised) on 16 vCPUs, summing to 13 min.", "r²SCAN single point, 2 runs: 18 s (17 atoms, 32 k-points) and 51 s (67 atoms, 2×2×2 k-mesh) on 4 vCPUs (Intel Xeon).", "r²SCAN single point, 4 runs (67 atoms, 2×2×2 k-mesh, spin-polarised): 62 s to 4.0 min each on 16 vCPUs, summing to 11 min.", "Together these used 9.2 vCPU-hours.", "Its runs, timed or not, include those on the perfect crystal, but not any shared ones behind its element's energy."]}}